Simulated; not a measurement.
{"formula": "Ca2Ni5Zn12", "space_group": "R-3m", "property": "relaxed structure and formation energy", "method": {"name": "r²SCAN", "program": "dft", "known_error": "On alloys and other crystals with few anions or none in our tests, it missed measured formation enthalpies by 0.05 eV per atom and volumes by 1.5% on average. Its competing phases and elements may have used any of our builds. Put on one zero, their energies agreed within 0.13 meV per atom in nine of ten, but about one magnetic run in fifty ended in another state."}, "notes": ["A learned potential took the relaxation's first steps, and DFT finished it. No distortion of lower symmetry was looked for, except any that an order of spins or orbitals brings, so the crystal may be unstable against one.", "The hull is built from a list of measured and predicted phases of these elements, in the same method. Most of those were relaxed by a learned potential and then loosely by DFT, which in a few left the potential's cell as it was.", "In our tests the cohesive energies of 22 transition metals missed by 0.4 eV per atom on average, and a compound carries its elements' errors in proportion.", "The states at the Fermi level are averaged over about 0.1 eV.", "A label such as Ni1 counts that element's sites, in the structure's order.", "The formation energy is relative to fcc Ca, ferromagnetic fcc Ni and hcp Zn.", "Our list of phases has no other structure of this formula, so none was compared."], "structure": {"cell": {"a": 8.749, "c": 12.548}, "sites": [["Ca", "6c", 0, 0, 0.3364], ["Ni", "6c", 0, 0, 0.0987], ["Ni", "9d", 0.5, 0, 0.5], ["Zn", "18f", 0.2837, 0, 0], ["Zn", "18h", 0.1573, 0.8427, 0.1825]], "relaxed_in": "r²SCAN", "before_relaxation": {"source": "a calculated one from the Alexandria database", "space_group": "R-3m", "cell": {"a": 8.869, "c": 12.738}, "sites": [["Ca", "6c", 0, 0, 0.3361], ["Ni", "6c", 0, 0, 0.0989], ["Ni", "9d", 0.5, 0, 0.5], ["Zn", "18f", 0.2851, 0, 0], ["Zn", "18h", 0.1577, 0.8423, 0.1832]]}}, "values": {"formation_energy_eV_per_atom": -0.253, "energy_above_hull_meV_per_atom": 33, "cohesive_energy_eV_per_atom": 2.63, "band_gap_eV": 0.0, "states_at_fermi_level_per_eV_per_atom": 0.47, "unenhanced_sommerfeld_coefficient_mJ_per_K2_per_mol_of_atoms": 1.11, "density_g_per_cm3": 6.94, "volume_Å3_per_atom": 14.59, "magnetic_order": "none", "dimensions_of_bonding": 3, "is_polar": false, "nearest_neighbours_Å": {"Ni–Zn": 2.46, "Ni–Ni": 2.48, "Ca–Ni": 2.98}, "neighbours": {"Ca": "4 Ni (1 at 2.98 and 3 at 3.30 Å) and 15 Zn at 3.07 to 3.49 Å", "Ni1": "4 Ni (1 at 2.48 and 3 at 2.67 Å), 9 Zn (3 at 2.61 and 6 at 2.77 Å) and 1 Ca at 2.98 Å", "Ni2": "8 Zn (4 at 2.46 and 4 at 2.47 Å), 2 Ni at 2.67 Å and 2 Ca at 3.30 Å [icosahedron]", "Zn1": "4 Ni (2 at 2.46 and 2 at 2.77 Å), 6 Zn (2 at 2.48, 2 at 2.62 and 2 at 2.68 Å) and 2 Ca at 3.16 Å [distorted icosahedron]", "Zn2": "3 Ni (2 at 2.47 and 1 at 2.61 Å), 6 Zn (2 at 2.62, 2 at 2.68 and 2 at 2.70 Å) and 3 Ca (1 at 3.07, 1 at 3.25 and 1 at 3.49 Å)"}, "lowest_mixture_of_other_formulas": [{"formula": "Ca2Ni3Zn14", "space_group": "R-3m", "share_of_atoms": 0.556, "formation_energy_eV_per_atom": -0.284, "structure_is_from": "our own calculations"}, {"formula": "CaNi2Zn3", "space_group": "P6/mmm", "share_of_atoms": 0.281, "formation_energy_eV_per_atom": -0.31, "structure_is_from": "the Materials Project"}, {"formula": "NiZn", "space_group": "P4/mmm", "share_of_atoms": 0.164, "formation_energy_eV_per_atom": -0.254, "structure_is_from": "the Materials Project"}], "energy_above_that_mixture_meV_per_atom": 33}, "notes_on_the_results": {"notes": ["The relaxed crystal is itself among the listed phases, one from Alexandria.", "No lower state came from starting with parallel or opposed spins."]}, "run_times": {"relaxation_and_ground_state": ["The learned potential PET-OMat, first guess at the structure, which DFT may not use (19 atoms): 10 s on 4 vCPUs (AMD EPYC).", "r²SCAN single point, 7 runs (19 atoms): from 14 s (112 k-points, light settings) to 32 s (112 k-points, spin-polarised, light settings) on 4 vCPUs, summing to 2.8 min.", "r²SCAN single point, 4 runs: from 11 s (19 atoms, 400 k-points) to 51 s (38 atoms, 64 k-points, spin-polarised, light settings) on 16 vCPUs (AMD EPYC), summing to 1.9 min.", "r²SCAN relaxation (19 atoms, 175 k-points, 6 steps): 15 s on 16 vCPUs (Intel Xeon).", "r²SCAN single point with band energies (19 atoms, 175 k-points, bands at 98 k-points): 19 s on 16 vCPUs (AMD EPYC).", "Together these used 51 vCPU-minutes."]}}